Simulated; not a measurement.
{"formula": "MgRuO4", "space_group": "P2_1/c", "property": "lattice thermal conductivity", "of": {"temperature_K": 300}, "method": {"name": "the phonons' Boltzmann equation with three-phonon, four-phonon and isotope scattering but none by electrons or spins, and wave-like tunnelling between branches, on forces from r²SCAN", "program": "The DFT code, phono3py 4.13 and FourPhonon 1.3, with our own scripts for the force constants", "known_error": "In our test on six metals, against the lattice's part in published calculations that have the electrons' scattering, three came within 15% and three were about 2 to 4 times too high, and four carbides and nitrides that we checked for their high values were 4 to 9 times too high."}, "notes": ["The crystal is taken as perfectly ordered, and any mixing of its elements on one kind of site, as in a solid solution, would usually lower the conductivity, and greatly if their masses differ widely.", "The conductivity is a mean over directions, for the perfect lattice as it is at 0 K, whether or not that survives to this temperature.", "The force constants were fitted to the forces in 58 randomly displaced supercells, without the long-range forces of Born charges, which need a gap.", "The forces are those of the antiferromagnetic state that was calculated, at 0 K. Heat that the spins carry is left out, and so is their scattering of phonons. That scattering would lower the lattice's part, above all where the spins are disordered.", "In r²SCAN the crystal has no gap, or one of under 0.1 eV. Heat that electrons carry, which is most of a good metal's, is left out, and so is their scattering of phonons. In our test, InAs, InSb and black phosphorus, whose calculated gaps are under 0.1 eV, came within 13% of their measured conductivities. Cu, TiC and θ-TaN came within 15% of the lattice's part in published calculations that have that scattering, but W was 4 times as high. Al was about 2 to 3.5 times as high as published even without it. TiN, HfN, TaC and NbC, which were checked for their high values, were 4 to 9 times as high as published lattice parts.", "The strongest bonds set the cubic forces' share, which says little of a loosely held atom.", "The carriers' medians are weighted by the heat that each mode carries, and that of the free path needn't be the product of the other two. These medians follow whichever modes still carry the heat, so more scattering can raise them.", "Branches are counted from the lowest at each wavevector.", "The phonons' mesh has 729 wavevectors, and a listed mode's share of the heat is that of all its equivalent wavevectors together. The modes nearest Γ also stand for the longer waves that the mesh misses, so their shares, and those of the lowest frequencies, depend on the mesh.", "Tunnelling between branches is in the conductivity, and is left out of the shares of the heat and of the medians.", "An element's sites are numbered in the order in which the structure lists them.", "The heat capacity and the diffusivity too are the vibrations' alone.", "The supercells' electrons are smeared by 0.2 eV, which weakens any anomaly that comes from the Fermi surface.", "Wavevectors q are in the reciprocal axes of the conventional cell.", "The remaining notes are on the crystal's structure and ground state.", "Without a U, r²SCAN can turn an insulating oxide or halide with moments into a metal.", "r²SCAN can give a metal moments that are too large, or that the real one lacks, and can choose the wrong order."], "caution": "The crystal's structure or ground state is in some doubt; see the notes after the results.", "values": {"conductivity_W_per_m_K": 8.8, "conductivity_by_axis_W_per_m_K": {"a": 6.7, "b": 9.2, "c": 12}, "principal_conductivities_W_per_m_K": [5.8, 9.2, 12], "isotopically_pure_conductivity_W_per_m_K": 8.9, "conductivity_in_100_nm_grains_W_per_m_K": 6.6, "conductivity_by_axis_within_one_100_nm_grain_W_per_m_K": {"a": 4.8, "b": 6.9, "c": 8.8}, "frequency_below_which_heat_is_carried_in_100_nm_grains_cm-1": {"50%": 109, "90%": 264}, "percent_of_heat_by_the_lowest_three_branches_in_100_nm_grains": 63, "lattice_thermal_diffusivity_mm2_per_s": 3.1, "isochoric_heat_capacity_MJ_per_m3_K": 2.88, "heat_carriers": {"median_free_path_nm": 17, "median_speed_km_per_s": 3.9, "median_lifetime_ps": 3.9, "percent_of_heat_capacity_that_carries_half_the_heat": 1.7}, "frequency_below_which_heat_is_carried_cm-1": {"50%": 91, "90%": 238}, "percent_of_heat_by_frequency_cm-1": {"0 to 50": 20, "50 to 100": 35, "100 to 150": 18, "150 to 200": 12, "200 to 250": 6, "250 to 300": 4, "300 to 350": 2, "over 350": 3}, "percent_of_heat_by_branch": {"1": 32, "2": 24, "3": 16, "4": 5, "5": 4, "6": 3, "7 to 36": 15}, "modes_that_carry_the_most_heat": [{"branch": 1, "at": "q = (0, 1/9, 0)", "equivalent_wavevectors": 2, "frequency_cm-1": 32, "speed_km_per_s": 3.9, "lifetime_ps": 78, "percent_of_heat": 2.7}, {"branch": 3, "at": "q = (1/9, 0, 0)", "equivalent_wavevectors": 2, "frequency_cm-1": 54, "speed_km_per_s": 7.2, "lifetime_ps": 29, "percent_of_heat": 2.7}, {"branch": 3, "at": "q = (0, 0, 1/9)", "equivalent_wavevectors": 2, "frequency_cm-1": 57, "speed_km_per_s": 7.6, "lifetime_ps": 17, "percent_of_heat": 1.8}, {"branch": 2, "at": "q = (1/9, 1/9, −1/9)", "equivalent_wavevectors": 4, "frequency_cm-1": 47, "speed_km_per_s": 4.0, "lifetime_ps": 32, "percent_of_heat": 1.8}, {"branch": 1, "at": "q = (0, 0, 1/9)", "equivalent_wavevectors": 2, "frequency_cm-1": 30, "speed_km_per_s": 4.0, "lifetime_ps": 58, "percent_of_heat": 1.7}, {"branch": 1, "at": "q = (1/9, 0, −1/9)", "equivalent_wavevectors": 2, "frequency_cm-1": 35, "speed_km_per_s": 4.4, "lifetime_ps": 47, "percent_of_heat": 1.7}, {"branch": 1, "at": "q = (0, 1/9, 1/9)", "equivalent_wavevectors": 4, "frequency_cm-1": 34, "speed_km_per_s": 3.6, "lifetime_ps": 36, "percent_of_heat": 1.7}, {"branch": 1, "at": "q = (1/9, 1/9, −1/9)", "equivalent_wavevectors": 4, "frequency_cm-1": 28, "speed_km_per_s": 2.8, "lifetime_ps": 59, "percent_of_heat": 1.6}], "heat_capacity_weighted_anharmonic_linewidth_percent_of_frequency": 2.0, "cubic_forces_at_classical_thermal_displacements_percent_of_harmonic": 17, "four_phonon_percent_of_heat_carrying_phonons_scattering": 8, "tunnelling_percent_of_conductivity": 5}, "structure": {"cell": {"a": 5.537, "b": 4.589, "c": 5.499, "beta": 113.35}, "sites": [["Mg", "2a", 0, 0, 0], ["Ru", "2d", 0.5, 0, 0.5], ["O", "4e", 0.1834, 0.1909, 0.369], ["O", "4e", 0.3542, 0.7242, 0.6712]], "relaxed_in": "r²SCAN", "starting_structure": "a calculated one from the Alexandria database"}, "ground_state": {"method": "r²SCAN", "program": "dft", "energy_above_hull_meV_per_atom": 67, "magnetic_order": "antiferromagnetic"}, "notes_on_the_results": {"notes": ["The direction of the lowest principal value lies along the normal to b and c.", "The conductivity would be 10% higher without four-phonon scattering, and 4% lower in the relaxation-time approximation.", "Our own correction for the longest sound waves, which phono3py's mesh samples poorly, gives 11% of the conductivity.", "The grains' walls are taken to scatter every phonon. The conductivity in grains includes 0.41 W/(m K) of tunnelling, which was calculated again with the walls' scattering added to the modes' widths. The values by axis within one grain include tunnelling.", "Tunnelling isn't calculated again for the mean values without four-phonon scattering and with one isotope of each element, but is held at 0.41 W/(m K).", "By the fitted force constants, the lowest optical mode at Γ is 95 cm⁻¹, moving the atoms mostly along c, with 43% of its kinetic energy on Ru, 37% on O (33% on O1) and 20% on Mg; and the lowest mode of the waves that double the cell, at q = (1/2, 1/2, 1/2), is 57 cm⁻¹, with 86% of its kinetic energy on Ru. A mode can be low because its atoms are heavy, so these shares needn't show which atom is held most loosely. But a separate calculation by frozen waves gave 58 cm⁻¹ for the lowest optical mode at Γ and 29 cm⁻¹ for the lowest mode of the waves that double the cell. So at least one of the two calculations is off there, and the conductivity may be too.", "A separate calculation of its harmonic spectrum, by frozen waves, found no imaginary mode at its own wavevectors.", "The remaining notes are on the crystal's structure and ground state.", "The ground state leaves out spin–orbit coupling, which is strong on Ru, and can change or remove the moments, and with them the order and any gap."]}, "run_times": {"this_property": ["Drawing of randomly displaced supercells: 2 s on 4 vCPUs (AMD EPYC).", "r²SCAN single point, 62 runs (spin-polarised): from 75 s (96 atoms, 18 k-points) to 4.5 min (120 atoms, 36 k-points) on 16 vCPUs (AMD EPYC), summing to 2.3 h.", "phono3py and FourPhonon, phonon Boltzmann transport with three-phonon scattering and randomly sampled four-phonon processes, after a fit of force constants to given forces (12 atoms, 729 three-phonon q-points): 7.9 min on 16 vCPUs (AMD EPYC).", "Together these used 39 vCPU-hours."]}}